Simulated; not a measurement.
{"material": "Im-3m Fe(110) on Fm-3m Co₂MnSi(110)", "family": "joints between two conductors", "design": {"substrate": "Co2MnSi", "film": "Fe", "fit": 1}, "method": "One abrupt interface between two stoichiometric slabs in vacuum, at 0 K, with the film strained to the substrate. Each crystal was relaxed beforehand in r²SCAN+rVV10 in VASP. The learned potential PET-MAD ranked its faces and endings, and with D3 chose the arrangement, and but for a ferromagnet set the film's thinning and inner displacements and each slab's far face, which DFT holds as they are. r²SCAN+rVV10 in our DFT code (PAW, 480 eV, dipole correction) relaxed up to 6 Å on each side of the interface, and the same atoms of each slab alone, for up to three pairs of endings. The values are those of the pair with the highest work of separation less what its two cuts cost in the potential.", "check_against_measurements": {"summary": "The works were compared with published values for 30 pairs. The 6 pairs of solid elements, whose values rest on estimated surface energies, were 0.27 J/m² off (root mean square), but the 24 of a metal on a carbide, nitride or boride, mostly measured as liquid drops and then raised by 28% (the median by which the solid metals' calculated surface energies exceed their liquids' measured surface tensions), were 1.3 J/m² too high on average, and their differences hardly beat predicting none (1.15 against 1.26 J/m²). The work functions of 41 faces, nearly all of elements, were 0.31 eV off, and 0.11 eV too low on average. Works between other compounds, and the distance, are unchecked. About a fifth of the library was added after this comparison: most of its magnets, ordered alloys and semimetals, every crystal of over 24 atoms, and those with Pr, Nd or a noble gas.", "properties": {"work of separation": {"bar": "missed, with an error in a change of 1.18 J/m², against a bar of 0.45 and 1.44 for predicting no change", "least_change_taken_as_resolved": "1.45 J/m²"}, "contact potential": {"bar": "missed, with an error in a change of 0.41 eV, against a bar of 0.30 and 0.82 for predicting no change", "least_change_taken_as_resolved": "0.45 eV"}}}, "warnings": ["Nothing tests whether the two crystals would react, or whether this interface could be grown. Other faces, endings or oxygen contents can give very different values."], "substrate": {"formula": "Co2MnSi", "space_group": "Fm-3m", "lattice_lengths_A": [5.573, 5.573, 5.573], "face": "(110)", "cells_in_the_ending": 1, "outer_planes_before_relaxing": "Co₂MnSi, Co₂MnSi at 2.0 Å", "bare_work_function_eV": 4.79}, "film": {"formula": "Fe", "space_group": "Im-3m", "lattice_lengths_A": [2.855, 2.855, 2.855], "face": "(110)", "cells_in_the_ending": 1, "outer_planes_before_relaxing": "Fe, Fe at 2.0 Å", "bare_work_function_eV": 5.11}, "fit": "4 cells of Fe(110) on 1 of Co₂MnSi(110), with [1-10] along [1-10], in 22.0 Å² and 48 atoms; the film is strained by −2.4% and −2.4% in the plane and +2.6% along its normal", "values": {"work_of_separation_J_per_m2": 5.45, "shortest_distance_across_A": 2.41, "contact_potential_eV": 0.32}, "standard_errors": {}, "definitions": {"work_of_separation_J_per_m2": "The energy to part the interface into two relaxed slabs, with the film still strained.", "shortest_distance_across_A": "The shortest distance between an atom of the substrate and one of the film.", "contact_potential_eV": "The film's work function less the substrate's, on the bare faces that join."}, "search": ["the learned potential PET-MAD, with D3's dispersion, relaxed 32 placings, and has a work of separation of 6.50 J/m² for this one", "Co₂MnSi ends, before relaxing and in one cell of its face, in Co₂MnSi, Co₂MnSi at 2.0 Å", "the potential has no spin, and was given Ni in place of Co and Cr in place of Fe", "in the search, ferromagnetic Co₂MnSi kept its bulk's structure throughout", "in the search, ferromagnetic Fe kept its bulk's structure throughout"], "other_endings": [], "bonding": "shortest distance across 2.41 Å (Fe–Co, the film's atom first); contacts within 1.17 times their covalent radii and 0.7 Å of both atoms' shortest: Fe–Co 36.4 per nm² at 2.41–2.85 Å, Fe–Si 18.2 per nm² at 2.51–2.82 Å, Fe–Mn 18.2 per nm² at 2.51–2.82 Å", "structure": {"cell_A": [[3.941, 0.0, 0.0], [0.0, 5.573, 0.0], [0.0, 0.0, 35.84]], "symbols": "Co Co Mn Si Co Co Mn Si Co Co Mn Si Co Co Mn Si Co Co Mn Si Co Co Mn Si Fe Fe Fe Fe Fe Fe Fe Fe Fe Fe Fe Fe Fe Fe Fe Fe Fe Fe Fe Fe Fe Fe Fe Fe", "substrate_atoms": 24, "positions_from_the_learned_potential_A": [[0.0, 4.18, 6.83], [0.0, 1.39, 6.83], [1.97, 2.79, 6.83], [1.97, 0.0, 6.83], [1.97, 1.39, 8.8], [1.97, 4.18, 8.8], [0.0, 0.0, 8.8], [0.0, 2.79, 8.8], [0.0, 4.18, 10.77], [0.0, 1.39, 10.77], [1.97, 2.79, 10.77], [1.97, 0.0, 10.77], [1.97, 1.39, 12.74], [1.97, 4.18, 12.74], [0.0, 0.0, 12.74], [0.0, 2.79, 12.74], [0.0, 4.18, 14.71], [0.0, 1.39, 14.71], [1.97, 2.79, 14.71], [1.97, 0.0, 14.71], [1.97, 1.39, 16.68], [1.97, 4.18, 16.68], [0.0, 0.0, 16.68], [0.0, 2.79, 16.68], [1.98, 4.18, 29.01], [1.98, 2.79, 26.94], [1.98, 4.18, 24.87], [1.98, 2.79, 22.79], [1.98, 4.18, 20.72], [1.98, 2.79, 18.65], [0.01, 0.0, 29.01], [0.01, 4.18, 26.94], [0.01, 0.0, 24.87], [0.01, 4.18, 22.79], [0.01, 0.0, 20.72], [0.01, 4.18, 18.65], [1.98, 1.4, 29.01], [1.98, 0.0, 26.94], [1.98, 1.4, 24.87], [1.98, 0.0, 22.79], [1.98, 1.4, 20.72], [1.98, 0.0, 18.65], [0.01, 2.79, 29.01], [0.01, 1.4, 26.94], [0.01, 2.79, 24.87], [0.01, 1.4, 22.79], [0.01, 2.79, 20.72], [0.01, 1.4, 18.65]], "relaxed_positions_A": [[0.0, 4.18, 6.83], [0.0, 1.39, 6.83], [1.97, 2.79, 6.83], [1.97, 0.0, 6.83], [1.97, 1.39, 8.8], [1.97, 4.18, 8.8], [0.0, 0.0, 8.8], [0.0, 2.79, 8.8], [0.0, 4.18, 10.77], [0.0, 1.39, 10.77], [1.97, 2.79, 10.77], [1.97, 0.0, 10.77], [1.97, 1.39, 12.74], [1.97, 4.18, 12.74], [0.0, 0.0, 12.74], [0.0, 2.79, 12.74], [0.0, 4.18, 14.7], [0.0, 1.39, 14.7], [1.97, 2.79, 14.71], [1.97, 0.0, 14.71], [1.97, 1.4, 16.69], [1.97, 4.17, 16.69], [0.0, 0.0, 16.67], [0.0, 2.79, 16.66], [1.97, 4.18, 29.01], [1.97, 2.79, 26.94], [1.97, 4.18, 24.86], [1.97, 2.79, 22.82], [1.97, 4.18, 20.76], [1.97, 2.79, 18.67], [0.0, 0.0, 29.01], [0.0, 4.18, 26.94], [0.0, 0.0, 24.86], [0.0, 4.18, 22.81], [0.0, 0.0, 20.77], [0.0, 4.17, 18.75], [1.97, 1.39, 29.01], [1.97, 0.0, 26.94], [1.97, 1.39, 24.86], [1.97, 0.0, 22.82], [1.97, 1.4, 20.76], [1.97, 0.0, 18.69], [0.0, 2.79, 29.01], [0.0, 1.39, 26.94], [0.0, 2.79, 24.86], [0.0, 1.39, 22.81], [0.0, 2.79, 20.76], [0.0, 1.4, 18.75]], "largest_force_eV_per_A": 0.02}, "run_times": ["structure search with the learned potential PET-MAD and D3 (48 atoms): 60 s on 16 vCPUs (AMD EPYC).", "r²SCAN+rVV10 relaxation of a slab in our DFT code, 3 runs (24 to 48 atoms): 38 to 329 s each on 16 vCPUs (AMD EPYC).", "r²SCAN+rVV10 single point of a slab in our DFT code, 3 runs (24 to 48 atoms): 52 to 402 s each on 16 vCPUs (Intel Xeon)."]}